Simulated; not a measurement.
{"film": "amorphous In–Ga–Zn oxide (In:Ga:Zn = 5:1:6)", "defect": "one added H", "method": "Plane-wave PAW DFT in VASP 6.6.1, with the potentials In_d, Ga_d_GW, Zn, O and H, at 450 eV, in a periodic amorphous cell of about 72 metal atoms, made self-consistent at the one k-point (¼, ¼, ¼). Each run begins with a rough one in PBEsol, which in a charged cell gives a BRMIX warning, as it starts from neutral atoms. Every run is a single point at a structure that r²SCAN relaxed in our DFT code, in a cell that a learned potential had quenched. A defect's structure is a minimum from a search about one site. It needn't be the lowest there, nor its charge the stable one. The cell has one defect for about 100 O, and a uniform background cancels any charge. Its O are matched to the perfect film's by the least movement, which also names any vacant site, and a distance from the defect is from the nearest of that site and its H. r²SCAN and LAK are meta-GGAs, and HSE06 is a screened hybrid. A shift is a core electron's binding energy, as XPS sees it, less its element's mean in the perfect cell. An initial-state shift has no hole, and is that of the depth of r²SCAN's 1s level, for the metals too. A shift with the hole comes from the cost in total energy of taking an electron from one atom's O 1s, In 3d, Ga 2p or Zn 2p shell and out of the cell, while the valence electrons relax, without spin, and the atoms and the other core electrons are held. That cost less the 1s level's depth is set against its mean over eight O, or two atoms of that metal, drawn at random from the perfect cell, and the difference is added to the initial-state shift. A defect's cell is aligned with the perfect one on the levels of the half of the atoms that lie furthest from the defect. The atoms described are any hydroxyl's O, the nearest metal to any H on metal and, where electrons are trapped, the nearby metal or pair of metals whose spheres gain most s electrons in r²SCAN. Beside an H, those must also match the metals that hold the electrons in our DFT code. If that leaves no O or no metal, the most changed one is added, which is that within 4 Å whose 1s level the defect moves most, up or down. In, Ga and Zn count as bonded to O within 2.65, 2.35 and 2.5 Å, and to H within 2.45, 2.2 and 2.25, and H to O within 1.3.", "film's_making": "The film is modelled by 7 cubic, periodic and stoichiometric cells of 162 atoms, with no surface and no hydrogen of their own. A learned potential cooled each from a melt, at 10 K/ps from 1,900 to 700 K, at no pressure. 1 more of this film's cells was dropped for beginning to crystallise. r²SCAN relaxed the cells to zero pressure, though a cube keeps a shear stress of about 1 GPa, and aged them: it put a vacancy (neutral, and +2) or a proton at each O, or a hydride beside each metal atom, relaxed, undid that and relaxed again, and kept any form that was over 0.04 eV lower with no O–O or metal–metal bond. A wider search can still find lower ones. A sputtered or ALD film isn't made so, and its structure may differ.", "known_errors": "An initial-state shift can have the wrong sign beside a defect: in our first 450 or so defects, r²SCAN's hole added 0.4 to 1.0 eV at a hydroxyl, and took 0.3 to 1.0 eV from a metal with trapped electrons, 0.2 ± 0.1 from a hydride's metal and 0.1 ± 0.2 from an O beside a vacancy. Beside a charged defect that was alone, with no free carriers, the shifts would be roughly 0.2 eV higher for each positive charge and lower for each negative one, which can be 100% of them, and that isn't added. The few drawn atoms leave the zero of the shifts with a hole unsure by about 0.04 eV, or 8% of a shift of 0.5 eV. In five defects' cells, a cutoff of 600 eV or four k-points moved r²SCAN's shifts by at most 0.01 eV, or 2% of their mean size. Between gases, such shifts were within about 5% of those of PySCF with all electrons, though each metal had only two or three gases. No larger cell was tried, and no second code has repeated a film.", "lab_check": "Against hydroxyls' measured O 1s shifts in eight crystalline hydroxides and oxyhydroxides, r²SCAN's were 14% (0.16 eV) off on average, mostly too small, which passes our bar of 25%. LAK's and HSE06's were 12% off. In amorphous InGaZnO₄, ZnGa₂O₄ and ZnAl₂O₄, seven separations of O 1s from a metal's line, less the same in that metal's own oxide, were 92% (0.23 eV) off in r²SCAN, which misses that bar, though the sources themselves scatter by 0.1 to 0.3 eV. The shifts of metal–metal bonds in GaSe and InSe had the right sign and were 33% too small, but are too few for a test. No shift at a vacancy or a hydride was checked.", "series": "XPS shifts: added H atoms in amorphous In–Ga–Zn oxide (In:Ga:Zn = 5:1:6)", "cell": {"name": "cell 7, site 101", "atoms_with_no_defect": "In30 Ga6 Zn36 O90", "side_Å": 12.73, "film's_density_g/cm³": 6.14}, "charge": "+1", "hydrogen_is": "a hydroxyl", "atoms_within_4_Å_of_the_defect_or_described_below,_by_their_numbers_in_this_cell,_xyz_in_Å": "H 162: 0.00 0.00 0.00; O 142: 0.31 -0.21 0.92; O 101: -0.47 0.43 -1.55; Zn 71: 0.13 -2.18 -1.03; In 16: 1.00 1.93 1.33; In 27: -2.35 -0.18 -0.99; In 12: 2.49 -0.68 0.86; O 154: 2.03 -1.53 -1.07; O 76: -2.64 0.25 0.99; O 92: 2.57 1.18 -0.22; In 8: -1.24 -0.32 2.67; O 150: -1.84 -2.19 -0.85; Zn 45: 0.25 2.32 -2.00; Zn 49: 2.38 0.28 -2.00; O 104: 0.44 3.16 -0.24; O 77: -0.75 1.80 2.57; O 102: -1.40 -2.36 2.21; O 125: 2.28 0.59 2.64; In 19: -0.32 -0.07 -3.62; O 91: -0.21 -2.11 -2.97; O 153: 1.33 1.27 -3.35; O 124: 0.57 -3.83 -0.05; O 98: 2.19 -2.28 2.25; In 20: 0.43 -3.40 2.00", "about_this_form": ["This form is a minimum in r²SCAN, but not in HSE06. Relaxing it in HSE06 in our DFT code led to another structure, with a move of 0.6 Å. All values here, HSE06's included, are at r²SCAN's structure."], "atoms": [{"line": "O 1s of atom 142", "is": "a hydroxyl's O", "neighbours_(and_how_many_O_each_metal_has)": "In at 2.24 Å (6 O), In at 2.28 Å (6 O), In at 2.34 Å (6 O); H at 0.996 Å", "from_the_defect_Å": 1.0, "in_the_perfect_film": "Zn at 2.19 Å (6 O), In at 2.19 Å (6 O), In at 2.22 Å (6 O), In at 2.27 Å (6 O)", "moved_from_there_Å": 0.25, "initial-state_shift_in_r²SCAN_eV": 0.61, "of_which_the_change_from_the_perfect_film_eV": 1.05, "shift_with_the_hole_eV": {"r²SCAN": 1.22, "LAK": 1.38, "HSE06": 1.24}}, {"line": "Zn 2p of atom 71", "is": "the most changed metal within 4 Å", "neighbours": "O at 1.97, 1.97, 1.98 and 2.01 Å; nearest metal Zn at 2.84 Å", "from_the_defect_Å": 2.41, "in_the_perfect_film": "O at 2.01, 2.01, 2.13, 2.19, 2.22 and 2.44 Å; nearest metal In at 2.92 Å", "moved_from_there_Å": 0.5, "initial-state_shift_in_r²SCAN_eV": 0.13, "of_which_the_change_from_the_perfect_film_eV": 0.37, "shift_with_the_hole_eV": {"r²SCAN": 0.25, "LAK": 0.27, "HSE06": 0.24}}], "other_atoms_within_4_Å": {"columns": "the atom (and its neighbours), its distance from the defect in Å, its initial-state shift in r²SCAN, and the change in that from the perfect film, in eV", "rows": ["O 101 (In2Zn, was In2Zn2) 1.68 -0.13 0.22", "In 16 (6 O) 2.55 0.02 0.23", "In 27 (5 O) 2.55 -0.18 0.13", "In 12 (6 O) 2.72 -0.21 0.20", "O 154 (In2Zn2) 2.76 0.42 0.26", "O 76 (In3Zn) 2.83 0.07 0.11", "O 92 (In2Zn2) 2.84 0.07 0.11", "In 8 (6 O) 2.97 0.13 0.27", "O 150 (InZn3) 2.98 0.22 0.22", "Zn 45 (5 O) 3.08 -0.26 0.11", "Zn 49 (4 O) 3.13 0.35 0.12", "O 104 (InZn3) 3.20 -0.08 0.17", "O 77 (In3Zn) 3.22 0.15 0.08", "O 102 (In2Zn2) 3.52 -0.02 0.12", "O 125 (In3Zn) 3.54 -0.01 0.24", "In 19 (5 O) 3.64 0.32 0.15", "O 91 (InGaZn2) 3.65 0.05 0.21", "O 153 (InZn3) 3.82 0.55 0.12", "O 124 (In3Zn) 3.87 0.13 0.11", "O 98 (In3Zn) 3.88 0.58 0.12", "In 20 (5 O) 3.97 0.30 -0.12"]}, "initial-state_shifts_in_r²SCAN_of_the_cell's_89_O_other_than_a_hydroxyl's": {"mean_change_from_the_perfect_film_of_the_13_within_4_Å_eV": 0.16, "greatest_eV": {"here": 0.77, "at_the_same_sites_in_the_perfect_film": 0.75}, "number_over_+0.8_eV": {"here": 0, "at_the_same_sites_in_the_perfect_film": 0}}, "rough_addition_to_the_shifts_beside_the_defect_if_it_were_alone,_with_no_background_or_free_carriers,_as_a_point_charge_in_the_film's_calculated_static_permittivity_eV": 0.19, "mean_seconds_for_one_hole_on_16_vCPUs,_with_the_last_two_starting_from_r²SCAN's_orbitals": {"the start in PBEsol": 262, "r²SCAN": 528, "LAK": 607, "HSE06": 2946}, "run_times": ["r²SCAN ground state, with core levels and field gradients, in VASP, 2 runs (162 to 163 atoms): 576 to 623 s each on 16 vCPUs (AMD EPYC, Intel Xeon).", "single points with a core hole in r²SCAN, then LAK, then HSE06, in VASP, 2 runs (163 atoms): 3,572 to 5,118 s each on 16 vCPUs (AMD EPYC, Intel Xeon).", "LAK ground state, with core levels and field gradients, in VASP (163 atoms): 884 s on 16 vCPUs (AMD EPYC).", "HSE06 ground state, with core levels and field gradients, in VASP (163 atoms): 3,542 s on 16 vCPUs (AMD EPYC)."]}